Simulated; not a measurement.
{"formula": "RuGe", "space_group": "P2_13", "property": "relaxed structure and ground state", "method": {"name": "r²SCAN+D4", "program": "dft", "in_general": "The crystal is relaxed with density functional theory in a plane-wave PAW code, using r²SCAN+D4, with spin. That is r²SCAN, a meta-GGA functional, with the D4 correction for dispersion forces. DFT starts from a learned potential's guess (PET-MAD or PET-OMat) where that lies near the starting structure, and from the starting structure too where the guess goes far. A few collinear magnetic orders are tried wherever a moment survives, and the relaxation keeps the starting symmetry unless such an order lowers it. All this is at 0 K, for perfectly ordered crystals, without zero-point energy, spin–orbit coupling or a Hubbard U. D4 adds an attraction between pairs of atoms, whose strength goes by their elements, their numbers of neighbours and their estimated charges, and a term for triples. For many elements the pairs' strength can change abruptly with the number of neighbours, which put steps of up to 40 meV per atom in the energies of their measured crystals as we scaled the cells. Such steps turned up with Be, Na, Mg, K, Ca, Cr, Mn, Fe, Co, Ni, Rb, Sr, Tc, Ru, Pd, In, Sn, Cs, Ba, Eu, Re, Os, Tl and Pb, though seldom with some of them. Smaller ones, of up to about 7 meV per atom, also turned up with some of the other elements, most often Mo and W."}, "notes": ["The dispersion term of r²SCAN+D4 can change abruptly with an atom's number of neighbours. As we scaled measured crystals' cells, this put steps of up to 19 meV per atom in the energies of some with Ru. We didn't check this crystal or its elements' references for such a step. One could make its cell and energy wrong."], "structure": {"cell": {"a": 4.84}, "sites": [["Ru", "4a", 0.3719, 0.3719, 0.3719], ["Ge", "4a", 0.6635, 0.6635, 0.6635]], "relaxed_in": "r²SCAN+D4", "starting_structure": "a calculated one from the Materials Project", "before_relaxation": {"space_group": "P2_13", "cell": {"a": 4.857}, "sites": [["Ru", "4a", 0.3725, 0.3725, 0.3725], ["Ge", "4a", 0.664, 0.664, 0.664]]}}, "values": {"volume_Å3_per_atom": 14.17, "density_g_per_cm3": 10.17, "formation_energy_eV_per_atom": -0.287, "band_gap_eV": 0.19, "least_direct_gap_eV": 0.3, "magnetic_order": "none"}, "notes_on_the_results": {"notes": ["Relaxed RuGe: space group P2_13, 8 atoms in the primitive cell, 14.17 Å³ per atom, 10.17 g/cm³", "Neighbours: Ru has 7 Ge (1 at 2.44, 3 at 2.47 and 3 at 2.79 Å) and 6 Ru at 2.96 Å. Ge has 7 Ru (1 at 2.44, 3 at 2.47 and 3 at 2.79 Å). The shortest Ge–Ge distance is 3.01 Å.", "Formation energy: −0.287 eV per atom, from hcp Ru (space group P6_3/mmc) and Ge (space group Fd-3m).", "Magnetism: no moments survive from a start with parallel spins.", "Band gap (r²SCAN+D4): 0.19 eV, indirect, from a point near k = (0.21, 0, 0) to a point near k = (0.25, 0.25, 0). The least direct gap is 0.30 eV, at a point near k = (0.34, 0.01, 0.11). Here k is in the reciprocal axes of the conventional cell."]}, "run_times": {"this_calculation": ["r²SCAN+D4 single point, 4 runs (8 atoms): from 6 s (5×5×5 k-mesh, spin-polarised) to 9 s (5×5×5 k-mesh, spin-polarised, light settings) on 4 vCPUs, summing to 28 s.", "r²SCAN+D4 relaxation (8 atoms, 250 k-points, 5 steps): 8 s on 4 vCPUs (AMD EPYC).", "r²SCAN+D4 single point with band energies, 4 runs (8 atoms, 250 k-points): from 5 s (bands at 15 k-points) to 9 s (bands at 71 k-points) on 4 vCPUs (AMD EPYC), summing to 25 s.", "Together these used 4.1 vCPU-minutes."]}}